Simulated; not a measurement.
{"formula": "ScNi4Ga", "space_group": "Cmmm", "property": "electric field gradients and quadrupole couplings", "method": {"name": "r²SCAN", "program": "our DFT code", "known_error": "In our tests on 74 crystals, 83 quadrupole couplings of various elements lay typically 10% from the measured ones, and within 25% four times in five, though small ones can be far off."}, "notes": ["The gradients are for atoms at rest. Vzz is the tensor's principal value of largest size. A coupling is the size of eQVzz/h, for the isotope's tabulated quadrupole moment Q (Stone, IAEA, INDC(NDS)-0833, 2021). A site's number counts its element's sites in the structure's order."], "caution": "Some of these results are doubtful; see the notes after them.", "structure": {"cell": {"a": 4.797, "b": 8.172, "c": 3.98}, "sites": [["Sc", "2a", 0, 0, 0], ["Ni", "4f", 0.25, 0.25, 0.5], ["Ni", "4i", 0, 0.3289, 0], ["Ga", "2c", 0.5, 0, 0.5]], "relaxed_in": "r²SCAN", "starting_structure": "a guess, made by putting other elements into another crystal's structure, and relaxing or resizing it with learned potentials"}, "values": {"sites": {"Sc": {"Vzz_1e21_V_per_m2": 4.59, "asymmetry": 0.37, "isotope": "45Sc", "quadrupole_coupling_size_MHz": 24.4, "highest_NQR_line_MHz": 5.16}, "Ni1": {"Vzz_1e21_V_per_m2": -2.52, "asymmetry": 0.66, "isotope": "61Ni", "quadrupole_coupling_size_MHz": 9.87, "highest_NQR_line_MHz": 5.28}, "Ni2": {"Vzz_1e21_V_per_m2": -0.38, "asymmetry": 0.41, "isotope": "61Ni", "quadrupole_coupling_size_MHz": 1.47, "highest_NQR_line_MHz": 0.758}, "Ga": {"Vzz_1e21_V_per_m2": 8.3, "asymmetry": 0.96, "Vzz_axis": "along a", "isotope": "69Ga", "quadrupole_coupling_size_MHz": 34.3, "highest_NQR_line_MHz": 19.6}}}, "ground_state": {"method": "r²SCAN", "program": "our DFT code", "energy_above_hull_meV_per_atom": 0, "magnetic_order": "none"}, "notes_on_the_results": {"notes": ["By Löwdin's projections, Ga's p orbital along the axis of Vzz holds 0.88 electrons, and the two across it 0.97 each on average. These counts move charge from anions to cations, so they compare only between sites with like neighbours, and to about 0.03 electron. In our tests an imbalance of under 0.2 electron followed the gradient poorly.", "The gradient at Ni1 and Ni2 is less sure than the known error says. In our repeats of gradients over 0.3 × 10²¹ V/m² that passed our other checks, our DFT code's and VASP's sizes differed by over a quarter at 17 of 48 sites of Ni and 12 of 44 of Ir, against 4% of all others.", "At Sc, Ni1 and Ni2, a coarser mesh of k-points may change the gradient by up to a quarter, or by 0.04 × 10²¹ V/m² where it is small.", "Where the asymmetry is near 1, Vzz's sign and axis say little.", "The remaining notes are on the crystal's structure and ground state.", "Learned potentials relaxed some other structures of this formula and put them higher, and DFT didn't calculate them, so one may still be lower."]}, "run_times": {"this_property": ["Our DFT code, r²SCAN single point with electric field gradients (6 atoms, 5,508 k-points): 17 s on 16 vCPUs (AMD EPYC).", "Our DFT code, r²SCAN single point with electric field gradients (6 atoms, 2,400 k-points): 37 s on 4 vCPUs (AMD EPYC).", "Our DFT code, r²SCAN single point (6 atoms, 1,152 k-points): 30 s on 4 vCPUs (AMD EPYC).", "Together these used 9.0 vCPU-minutes."]}}